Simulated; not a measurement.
{"formula": "Ag2WO4", "space_group": "Pnnm", "property": "relaxed structure and ground state", "method": {"name": "r²SCAN0", "program": "dft", "in_general": "The crystal is relaxed with density functional theory in a plane-wave PAW code, using r²SCAN0, a hybrid of r²SCAN with a quarter of exact exchange, with spin. DFT starts from a learned potential's guess (PET-MAD or PET-OMat) where that lies near the starting structure, and from the starting structure too where the guess goes far. A few collinear magnetic orders are tried wherever a moment survives, and the relaxation keeps the starting symmetry unless such an order lowers it. All this is at 0 K, for perfectly ordered crystals, without zero-point energy, spin–orbit coupling, a Hubbard U or long-range dispersion forces. Here r²SCAN relaxes each crystal first and searches its magnetic orders. r²SCAN0 then relaxes it again on a coarser k-mesh, and its energy is corrected to the usual mesh by the change that r²SCAN shows between the two. In HSE06, where we tested it, that leaves an error of about 2 meV per atom in an insulator, and up to 20 in a metal. Where both functionals give a crystal no moments and a gap of over 0.15 eV, and r²SCAN shows that the coarser mesh displaces its structure, that is corrected in the same way.", "caveats": ["Here k is in the reciprocal axes of the conventional cell. r²SCAN0 is meant for wide gaps. In our tests, those that it put under 5 eV were 0.8 eV too wide on average."]}, "structure": {"cell": {"a": 5.847, "b": 10.887, "c": 12.124}, "sites": [["Ag", "2a", 0, 0, 0], ["Ag", "2c", 0, 0.5, 0], ["Ag", "4e", 0, 0, 0.3245], ["Ag", "8h", 0.0189, 0.2418, 0.1771], ["W", "4f", 0, 0.5, 0.3551], ["W", "4g", 0.4648, 0.7494, 0], ["O", "4g", 0.2098, 0.6582, 0], ["O", "4g", 0.3542, 0.0893, 0], ["O", "8h", 0.1241, 0.8115, 0.3874], ["O", "8h", 0.1843, 0.5805, 0.2653], ["O", "8h", 0.2017, 0.3701, 0.3895]], "relaxed_in": "r²SCAN0", "starting_structure": "a calculated one from the Materials Project", "before_relaxation": {"space_group": "Pnn2", "cell": {"a": 5.95, "b": 11.164, "c": 12.305}, "sites": [["Ag", "2a", 0, 0, 0], ["Ag", "2a", 0, 0, 0.3267], ["Ag", "2a", 0, 0, 0.6621], ["Ag", "2b", 0, 0.5, 0.3111], ["Ag", "4c", 0.0132, 0.2458, 0.1433], ["Ag", "4c", 0.0204, 0.2378, 0.4981], ["W", "2b", 0, 0.5, 0.6748], ["W", "2b", 0, 0.5, 0.964], ["W", "4c", 0.0359, 0.2494, 0.8216], ["O", "4c", 0.1276, 0.8109, 0.9366], ["O", "4c", 0.1354, 0.8114, 0.7086], ["O", "4c", 0.1497, 0.5872, 0.8205], ["O", "4c", 0.1858, 0.5795, 0.5821], ["O", "4c", 0.1921, 0.5751, 0.0567], ["O", "4c", 0.1985, 0.3666, 0.709], ["O", "4c", 0.2005, 0.3657, 0.9319], ["O", "4c", 0.2111, 0.6539, 0.3179]]}}, "values": {"volume_Å3_per_atom": 13.78, "density_g_per_cm3": 7.98, "formation_energy_eV_per_atom": -1.389, "band_gap_eV": 4.37, "least_direct_gap_eV": 4.43, "magnetic_order": "none"}, "notes_on_the_results": {"notes": ["Relaxed Ag₂WO₄: space group Pnnm, 56 atoms in the primitive cell, 13.78 Å³ per atom, 7.98 g/cm³", "The crystal began in space group Pnn2 with 56 atoms in the primitive cell, and ended within 0.03 Å of this higher symmetry.", "Neighbours: Ag1 has 6 O (2 at 2.29 and 4 at 2.61 Å, the nearest two 180° apart). Ag2 has 2 O at 2.11 Å (180° apart). Ag3 has 4 O (2 at 2.31 and 2 at 2.32 Å) and 2 Ag at 3.18 Å [AgO₄, with angles of 94, 104, 124 and 141°]. Ag4 has 6 O at 2.35 to 2.75 Å and 1 Ag at 3.18 Å [1 more O at 3.12 Å]. W1 has 6 O (2 at 1.76, 2 at 1.89 and 2 at 2.18 Å) [WO₆ octahedron, uneven bonds, angles 73 to 104°]. W2 has 6 O (3 at 1.78 to 1.79 and 3 at 2.05 to 2.11 Å) [WO₆ octahedron, uneven bonds, angles 73 to 103°]. O1 has 1 W at 1.79 Å and 3 Ag (1 at 2.11 and 2 at 2.75 Å). O2 has 3 W (1 at 2.05 and 2 at 2.18 Å) and 1 Ag at 2.29 Å. O3 has 1 W at 1.78 Å and 3 Ag (1 at 2.31, 1 at 2.35 and 1 at 2.74 Å). O4 has 1 W at 1.76 Å and 3 Ag (1 at 2.32, 1 at 2.51 and 1 at 2.57 Å). O5 has 2 W at 1.89 and 2.11 Å (109° apart) and 2 Ag at 2.36 and 2.61 Å. The shortest W–W distance is 3.25 Å and Ag–W 3.41 Å.", "DFT ends in this structure both from the starting structure and from a learned potential's guess. Those two relaxations were in r²SCAN, from whose result r²SCAN0 went on.", "Formation energy: −1.389 eV per atom, from fcc Ag (space group Fm-3m), bcc W (space group Im-3m) and O₂ molecules.", "Magnetism: no moments.", "r²SCAN had relaxed the crystal to 13.54 Å³ per atom.", "The first relaxation, in r²SCAN, raised the starting structure's symmetry, so r²SCAN0 began with the higher symmetry.", "Band gap (r²SCAN0): 4.37 eV, indirect, from Γ to the zone-boundary point k = (0, 0.5, 0). At their nearest, the two edges' k-points lie 0.29 Å⁻¹ apart. The least direct gap is 4.43 eV, at Γ. On this structure r²SCAN's gap is 2.18 eV, and its least direct gap is 2.21 eV. Here k is in the reciprocal axes of the conventional cell. r²SCAN0 is meant for wide gaps. In our tests, those that it put under 5 eV were 0.8 eV too wide on average."]}, "run_times": {"this_calculation": ["The learned potential PET-MAD, first guess at the structure, which DFT may not use (56 atoms): 23 s on 4 vCPUs (Intel Xeon).", "r²SCAN single point, 3 runs (56 atoms): from 23 s to 34 s (both of those: 12 k-points, spin-polarised) on 16 vCPUs (AMD EPYC), summing to 80 s.", "r²SCAN single point (56 atoms, 8 k-points): 43 s on 4 vCPUs (Intel Xeon).", "r²SCAN relaxation, 4 runs (56 atoms): from 31 s (8 k-points, 2 steps) to 92 s (12 k-points, 9 steps) on 16 vCPUs, summing to 3.7 min.", "r²SCAN0 relaxation, 2 runs (56 atoms): 60 s (8 k-points, 2 steps) and 7.4 min (12 k-points, 11 steps) on 32 vCPUs.", "r²SCAN single point with band energies, 2 runs (56 atoms, 16 k-points): 22 s (bands at 16 k-points) and 30 s (bands at 50 k-points) on 16 vCPUs (AMD EPYC).", "r²SCAN0 single point (56 atoms, 12 k-points): 53 s on 32 vCPUs (AMD EPYC).", "Together these used 6.6 vCPU-hours."]}}